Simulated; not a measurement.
{"formula": "Na3PaNp3S8", "space_group": "R-3m", "property": "magnetic ground state among collinear orders", "method": {"name": "r²SCAN", "program": "dft", "known_error": "On compounds of Ce, Yb and the actinides in our tests, it told rightly whether a magnet has a net moment or is an antiferromagnet in 29 of 41, and gave moments to 30 of 43 that have no magnetic order."}, "notes": ["The moments are spins alone, and a site's is that within a sphere whose radius is about 0.4 of its atom's shortest bond.", "A label such as S1 counts that element's sites, in the structure's order.", "The values with spin–orbit coupling rest on a further run, with no atom moved and the spins started along c. All the others leave it out. A small change in an actinide's spin doesn't show that the coupling matters little.", "Few compounds of Pa have been made, so a missing competing phase is likelier than usual.", "A partly filled 5f shell has several states in r²SCAN, and a calculation can end in one that is up to 0.1 eV per atom above the lowest, with another gap and another ranking of the magnetic orders.", "The moments on protactinium and neptunium are the spins alone, without the orbital moment, which opposes the spin and is usually as large or larger. The real moments on protactinium and neptunium, and their order, may be quite different, or they may vanish.", "r²SCAN puts the filled 5f levels of protactinium and neptunium too high and the empty ones too low, so the real gap may be much wider than r²SCAN's."], "caution": "Some of these results are doubtful; see the notes after them.", "structure": {"cell": {"a": 8.221, "c": 19.798}, "sites": [["Na", "9d", 0.5, 0, 0.5], ["Pa", "3a", 0, 0, 0], ["Np", "9e", 0.5, 0, 0], ["S", "6c", 0, 0, 0.2563], ["S", "18h", 0.162, 0.838, 0.075]], "relaxed_in": "r²SCAN", "starting_structure": "a calculated one from the Alexandria database"}, "values": {"magnetic_order": "ferromagnetic", "kind_of_order_is_decided_in_this_method": true, "net_moment_μB_per_formula_unit": 13.0, "magnetisation_T": 0.39, "site_moments_μB": {"Pa": 0.96, "Np": 3.65, "S1": -0.04, "S2": -0.04}, "with_spin_orbit": {"sizes_of_spin_moments_μB": {"Pa": 0.84, "Np": 3.51}, "net_spin_moment_μB_per_formula_unit": 12.55}, "without_it_on_the_same_k_points": {"sizes_of_spin_moments_μB": {"Pa": 0.96, "Np": 3.67}, "net_spin_moment_μB_per_formula_unit": 13.0}, "list_of_orders": [{"order": "parallel spins (0.8 μB on Pa)", "energy_meV_per_magnetic_atom": 0}, {"order": "spins opposed in 1/3 of the Np–Pa pairs at 4.08 Å, 1/3 of the Np–Np pairs at 4.08 Å and half of the Np–Pa pairs at 7.06 Å", "energy_meV_per_magnetic_atom": 2.2}, {"order": "spins opposed in 2/3 of the Np–Pa pairs at 4.08 Å, 1/3 of the Np–Np pairs at 4.08 Å and half of the Np–Pa pairs at 7.06 Å", "energy_meV_per_magnetic_atom": 7.6}]}, "ground_state": {"method": "r²SCAN", "program": "dft", "energy_above_hull_meV_per_atom": 22}, "notes_on_the_results": {"notes": ["By their coarse meshes of k-points, the list's energies can be several meV off.", "This is the lowest state found from 16 collinear starts. The list's distances and energies, per Pa or Np atom, are from rougher runs with fewer k-points, on the structure relaxed from parallel spins. With the two compared states relaxed and with the full k-points, the best other state lies 3.6 meV per Pa or Np atom higher. The list leaves out further states, from +9.9 up."]}}